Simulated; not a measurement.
{"reaction": "[Lu(OEt)3]2 → 2 Lu(OEt)3", "what": "Splitting the dimer of triethoxolutetium, in the gas", "ligands": {"OEt": "ethoxo"}, "about": "Each species is calculated as one uncharged molecule in vacuum, in its lowest form found, whatever its form in a real solid, liquid or vapour. Molecules are chosen to fill series, and some have never been made.", "series": ["Splitting the dimer of M(OEt)3, in the gas", "Splitting the dimer of LuZ3, in the gas"], "method": {"program": "The DFT code, in Gaussian basis sets, with all electrons and scalar relativity (X2C).", "structures": "Shapes, conformers and spins were searched with the learned potential OrbMol-v2. The lowest few of each spin were then relaxed in PBE0-D3(BJ), which also gave the harmonic vibrations. That used x2c-TZVPPall on C and H, and the energies' basis on other atoms.", "energies": "Single points on those structures, each with a search for lower electronic states, in x2c-TZVPPall (quadruple zeta from K on) with added diffuse functions, and with no counterpoise correction. Open shells are unrestricted, and so is a singlet where that lowers it. Each species has the spin that is lowest in ωB97M-V, which is the main method. ωB97M(2) is a double hybrid.", "thermal_terms": "An ideal gas at 1 bar, of rigid rotors with PBE0-D3(BJ)'s unscaled harmonic vibrations. The entropy of modes under about 100 cm⁻¹ is damped by Grimme's formula. Only one conformer counts, so entropies and free energies of floppy molecules are rough. All the methods share these terms, and the spin–orbit shift.", "charges_and_bond_orders": "Intrinsic charges and spin populations come from the DFT code's own form of intrinsic atomic orbitals, and bond orders are Wiberg–Mayer indices in similar orbitals.", "spin_orbit_coupling": "Its shift is that of self-consistent two-component PBE0, in a triple-zeta basis with spin–orbit core potentials on heavy atoms. A light degenerate radical has its first-order lowering instead, and a free F, Cl or Br atom has its hydride's shift plus that lowering (an atom's from the DFT code's built-in PBE atom)."}, "check_against_measurements": "This reaction counts as unchecked, as the check had too few cases like it. On 20 measured enthalpies of splitting dimers (halides of Li, Na, K, Al, Ga, In, Sn and Fe, and Al2Me6), ωB97M-V is off by a mean of 5 kJ/mol (3.1%), and passes the marks that were set beforehand.", "check_of_the_search": "Of 139 random reactions that were searched again, with 2.5 times the effort and other random starts, 0 of 263 species and 2 of 32 saddles came out over 4 kJ/mol lower. The largest fall in a barrier was 41 kJ/mol (13%). The reaction enthalpies moved by a mean of 0.1 kJ/mol (0.04%). That leaves out 1 whose repeat hadn't ended.", "products_less_reactants": {"enthalpy_at_298_K_kJ_per_mol": {"ωB97M-V": 302.2, "PBE0-D3(BJ)": 294.0, "r²SCAN-D4": 303.4, "ωB97M(2)": 306.9}, "agreement": "The 4 values agree on its sign. They span 13 kJ/mol, or 4% of ωB97M-V's.", "its_parts_kJ_per_mol": {"ωB97M-V electronic energy": 308.3, "spin–orbit shift": -0.6, "PBE0-D3(BJ) zero-point energy": -5.5, "heating to 298 K": 0.0}, "PBE0-D3(BJ)_entropy_at_298_K_J_per_mol_K": 272, "ωB97M-V_Gibbs_energy_at_1_bar_kJ_per_mol": {"298 K": 221, "500 K": 163, "700 K": 106}, "D3(BJ)_dispersion's_part_of_PBE0's_value_kJ_per_mol": 32.4}, "ceilings_on_the_rate": {"method": "A rough ceiling, as no path was searched: the equilibrium constant, times the rate at which the two products would rejoin if every collision of hard spheres 5 Å across did so, and at most kT/h. A barrier to rejoining, a change of spin or the need to line up makes the real rate lower, perhaps by powers of ten. It's the forward rate alone, in the high-pressure limit, so a small molecule at a reactor's pressure can be far slower, and a surface far faster. The rates aren't checked against measurements, and an error of 10 kJ/mol changes one 8-fold at 300 °C. The methods share their entropies, whose error can be tenfold too, and isn't in the spread.", "200 °C": {"log10_of_the_rate_per_s": {"ωB97M-V": -9.7, "PBE0-D3(BJ)": -8.8, "r²SCAN-D4": -9.8, "ωB97M(2)": -10.2}, "spread_across_methods_in_powers_of_ten": 1.4, "in_ωB97M-V": {"set_by": "the products' parting", "ΔH_kJ_per_mol": 300, "log10_of_the_prefactor_of_exp(−ΔH/RT)_per_s": 23.4}}, "300 °C": {"log10_of_the_rate_per_s": {"ωB97M-V": -3.8, "PBE0-D3(BJ)": -3.1, "r²SCAN-D4": -4.0, "ωB97M(2)": -4.3}, "spread_across_methods_in_powers_of_ten": 1.2, "in_ωB97M-V": {"set_by": "the products' parting", "ΔH_kJ_per_mol": 298, "log10_of_the_prefactor_of_exp(−ΔH/RT)_per_s": 23.3}}, "400 °C": {"log10_of_the_rate_per_s": {"ωB97M-V": 0.3, "PBE0-D3(BJ)": 0.9, "r²SCAN-D4": 0.2, "ωB97M(2)": -0.1}, "spread_across_methods_in_powers_of_ten": 1.0, "in_ωB97M-V": {"set_by": "the products' parting", "ΔH_kJ_per_mol": 296, "log10_of_the_prefactor_of_exp(−ΔH/RT)_per_s": 23.3}}}, "species": [{"species": "[Lu(OEt)3]2", "name": "triethoxolutetium dimer", "formula": "C12H30Lu2O6", "spin": "singlet", "starts_relaxed": {"by the learned potential": 96, "by DFT, until clearly higher": 4}, "in_PBE0-D3(BJ)": {"bonds_to_the_centre": [{"ligand": "OEt", "count": 4, "distances_Å": {"Lu–O": 1.99}, "bond_order": 0.92, "relaxed_force_constant_N_per_m": 310, "ligand's_intrinsic_charge_e": -0.44}, {"ligand": "OEt", "count": 2, "binds": "bridging", "distances_Å": {"Lu–O": [2.176, 2.2]}, "sum_of_those_bonds'_orders": 0.99, "ligand's_intrinsic_charge_e": -0.38}], "angles_degrees": {"O–Lu–O": [78, 113, 114, 115, 117]}, "distance_between_the_centres_Å": 3.407, "bond_order_between_the_centres": 0.02, "centre's_charge_e": {"intrinsic": 1.27, "Bader": 2.21}, "dipole_moment_D": 0.01, "highest_filled_level_eV": -6.94, "orbital_gap_eV": 6.36, "zero_point_energy_kJ_per_mol": 1099.5, "entropy_at_298_K_J_per_mol_K": 858, "strongest_harmonic_infrared_bands_[cm⁻¹,km/mol]": [[1102, 293], [1212, 1172], [1230, 611], [2974, 503], [3116, 342]], "atoms_Å": "Lu 0.000 0.000 0.000; C 1.879 3.607 0.688; C 0.910 3.217 -0.411; O 0.557 1.881 -0.334; H 1.432 3.438 1.670; H 2.154 4.663 0.615; H 2.793 3.012 0.620; H 1.368 3.429 -1.387; H 0.014 3.851 -0.343; C -2.182 -0.506 3.469; C -2.658 -0.363 2.036; O -1.601 -0.287 1.147; H -3.025 -0.569 4.160; H -1.579 -1.410 3.581; H -1.569 0.353 3.755; H -3.301 -1.218 1.784; H -3.288 0.535 1.954; C -0.280 -2.359 -3.903; C -0.767 -1.263 -2.980; O 0.003 -1.226 -1.797; H -0.366 -3.339 -3.422; H -0.868 -2.396 -4.821; H 0.763 -2.189 -4.192; H -1.820 -1.431 -2.727; H -0.703 -0.294 -3.489; Lu 1.674 -2.607 -1.419; C -0.183 -6.234 -2.094; C 0.806 -5.836 -1.016; O 1.138 -4.495 -1.091; H 0.240 -6.052 -3.085; H -0.439 -7.294 -2.022; H -1.103 -5.653 -2.001; H 0.374 -6.061 -0.030; H 1.709 -6.456 -1.108; C 3.856 -2.056 -4.881; C 4.331 -2.202 -3.449; O 3.273 -2.301 -2.563; H 4.700 -1.974 -5.570; H 3.239 -1.160 -4.989; H 3.258 -2.922 -5.175; H 4.960 -1.338 -3.189; H 4.976 -3.089 -3.372; C 1.961 -0.259 2.488; C 2.442 -1.354 1.560; O 1.665 -1.387 0.382; H 2.045 0.722 2.008; H 2.556 -0.224 3.402; H 0.920 -0.429 2.782; H 3.494 -1.185 1.300; H 2.381 -2.323 2.067"}}, {"species": "Lu(OEt)3", "name": "triethoxolutetium", "formula": "C6H15LuO3", "spin": "singlet", "starts_relaxed": {"by the learned potential": 48, "by DFT, until clearly higher": 3}, "in_PBE0-D3(BJ)": {"bonds_to_the_centre": [{"ligand": "OEt", "count": 3, "distances_Å": {"Lu–O": 1.991}, "bond_order": 0.91, "relaxed_force_constant_N_per_m": 319, "ligand's_intrinsic_charge_e": -0.45}], "angles_degrees": {"O–Lu–O": [120]}, "centre's_charge_e": {"intrinsic": 1.37, "Bader": 2.22}, "dipole_moment_D": 0.19, "highest_filled_level_eV": -7.04, "orbital_gap_eV": 5.52, "zero_point_energy_kJ_per_mol": 547.0, "entropy_at_298_K_J_per_mol_K": 565, "strongest_harmonic_infrared_bands_[cm⁻¹,km/mol]": [[501, 155], [1206, 1346], [2981, 340], [3005, 124], [3119, 234]], "atoms_Å": "Lu 0.000 0.000 0.000; C -0.936 2.825 2.882; C -1.711 2.395 1.653; O -1.047 1.404 0.947; H -1.468 3.611 3.424; H 0.047 3.207 2.600; H -0.793 1.981 3.560; H -2.706 2.039 1.955; H -1.875 3.267 1.005; C -0.311 -3.787 -1.606; C -1.331 -2.989 -0.818; O -0.848 -1.741 -0.456; H 0.597 -3.936 -1.016; H -0.708 -4.767 -1.880; H -0.036 -3.259 -2.522; H -1.619 -3.552 0.080; H -2.246 -2.875 -1.417; C 3.801 -0.863 -1.363; C 3.263 0.412 -0.746; O 1.919 0.306 -0.422; H 4.860 -0.759 -1.614; H 3.255 -1.108 -2.276; H 3.693 -1.700 -0.669; H 3.411 1.246 -1.446; H 3.845 0.657 0.153"}}], "notes_on_the_results": {"remarks": ["The dimer is bridged by 2 OEt."]}, "run_times": ["search over shapes, conformers and spins, with the learned potential OrbMol-v2, 2 runs (25 to 50 atoms): 173 to 920 s each on 4 vCPUs (AMD EPYC, Intel Xeon).", "PBE0-D3(BJ) relaxations and vibrations, in the DFT code (50 atoms): 1,302 s on 32 vCPUs (AMD EPYC).", "single points in four functionals, with PBE0's charges and bond orders, in the DFT code (50 atoms): 467 s on 32 vCPUs (AMD EPYC).", "PBE0-D3(BJ) relaxations and vibrations, in the DFT code (25 atoms): 401 s on 16 vCPUs (AMD EPYC).", "single points in four functionals, with PBE0's charges and bond orders, in the DFT code (25 atoms): 151 s on 16 vCPUs (AMD EPYC).", "PBE0 single points without and with spin–orbit coupling, in the DFT code (50 atoms): 103 s on 16 vCPUs (AMD EPYC).", "PBE0 single points without and with spin–orbit coupling, in the DFT code (25 atoms): 45 s on 8 vCPUs (AMD EPYC)."]}